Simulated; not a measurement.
{"formula": "Ag3TaS4", "space_group": "P-43m", "property": "shifts of the vibrations at Γ with pressure", "method": {"name": "harmonic modes at Γ, from force constants by displacements in r²SCAN+rVV10, in cells with 2% less and more volume, with the shape and atoms relaxed", "program": "The DFT code, with our own scripts for the modes and their slopes", "known_error": "In our tests on 14 insulators without moments, half of 62 measured slopes, all under 10 cm⁻¹ per GPa, were met within 0.4, and nine in ten within 1.1."}, "notes": ["A Grüneisen parameter is −d ln ν/d ln V, and a slope is that times the frequency over the bulk modulus, both at zero pressure and 0 K.", "Under 50 cm⁻¹ neither a Grüneisen parameter nor a slope counts as a value, since a small error in the forces can change them much.", "In our tests, two codes' Grüneisen parameters differed by up to 0.15 for lines above 170 cm⁻¹, and mostly by up to 0.4 for those from 90 to 150, and none under 90 was compared. For a line near 90 cm⁻¹ that pressure softens fast, they were −5.9 and −4.4.", "Polar modes are taken at their transverse frequencies.", "The values leave out spin–orbit coupling.", "The remaining notes are on the crystal's structure and ground state.", "r²SCAN+rVV10 puts Cu's and Ag's filled d levels too high, so such a compound's gap is typically 0.6 to 1.1 eV too narrow, and can close."], "caution": "Some of these results are doubtful; see the notes after them.", "structure": {"cell": {"a": 6.015}, "sites": [["Ag", "3c", 0, 0.5, 0.5], ["Ta", "1b", 0.5, 0.5, 0.5], ["S", "4e", 0.2762, 0.2762, 0.2762]], "relaxed_in": "r²SCAN+rVV10", "starting_structure": "a calculated one, made by putting other elements into a structure from the Materials Project or the Crystallography Open Database and relaxing it with the learned potential PET-OMat"}, "values": {"highest_mode_slope_cm-1_per_GPa": -3.2, "highest_mode_gruneisen_parameter": -0.21, "least_gruneisen_parameter_of_modes_from_50_cm-1": -0.21, "modes": [{"frequency_cm-1": 37, "symmetry": "T1", "allowed_in": "neither Raman nor infrared", "gruneisen_parameter": null, "slope_cm-1_per_GPa": null, "kinetic_energy_and_motion": "Ag 90%"}, {"frequency_cm-1": 94, "symmetry": "T2", "allowed_in": "Raman and infrared", "gruneisen_parameter": 1.5, "slope_cm-1_per_GPa": 5.5, "kinetic_energy_and_motion": "Ag 73%, Ta 24%"}, {"frequency_cm-1": 124, "symmetry": "T2", "allowed_in": "Raman and infrared", "gruneisen_parameter": 1.6, "slope_cm-1_per_GPa": 7.5, "kinetic_energy_and_motion": "Ag 65%, Ta 25%"}, {"frequency_cm-1": 223, "symmetry": "T1", "allowed_in": "neither Raman nor infrared", "gruneisen_parameter": 1.94, "slope_cm-1_per_GPa": 16.6, "kinetic_energy_and_motion": "S 90%"}, {"frequency_cm-1": 259, "symmetry": "T2", "allowed_in": "Raman and infrared", "gruneisen_parameter": 0.98, "slope_cm-1_per_GPa": 9.7, "kinetic_energy_and_motion": "S 86%"}, {"frequency_cm-1": 274, "symmetry": "E", "allowed_in": "Raman", "gruneisen_parameter": 0.93, "slope_cm-1_per_GPa": 9.8, "kinetic_energy_and_motion": "S 100%"}, {"frequency_cm-1": 373, "symmetry": "T2", "allowed_in": "Raman and infrared", "gruneisen_parameter": -0.17, "slope_cm-1_per_GPa": -2.5, "kinetic_energy_and_motion": "S 80%, Ta 18%; stretches Ta–S"}, {"frequency_cm-1": 397, "symmetry": "A1", "allowed_in": "Raman", "gruneisen_parameter": -0.21, "slope_cm-1_per_GPa": -3.2, "kinetic_energy_and_motion": "S 100%; stretches Ta–S"}], "bulk_modulus_GPa": 26}, "ground_state": {"method": "r²SCAN+rVV10", "program": "dft", "energy_above_hull_meV_per_atom": 34, "magnetic_order": "none"}, "notes_on_the_results": {"notes": ["In its harmonic spectrum, by frozen waves, a mode at Γ or on the zone's boundary is too soft, beside the calculation's noise, to be sure of its frequency or that it's real."]}, "run_times": {"this_property": ["r²SCAN+rVV10 relaxation in a fixed cell, 3 runs (8 atoms, 256 k-points): from 8 s (2 steps) to 10 s (3 steps) on 16 vCPUs (AMD EPYC), summing to 27 s.", "r²SCAN+rVV10 finite-difference Γ-point phonons with their ground state, 3 runs (8 atoms, 5×5×5 k-mesh): 13 to 38 s each on 16 vCPUs, summing to 85 s.", "Together these used 30 vCPU-minutes."]}}